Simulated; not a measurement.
{"material": "amorphous Ta₇₄Bi₁₄Ti₁₂ oxide", "family": "optical oxide films and glasses", "design": {"base": "Ta", "second": "Bi", "second_percent": 14, "third": "Ti", "third_percent": 12, "fourth": null, "fourth_percent": 0}, "nominal_atomic_percent": {"Bi": 4.24, "O": 69.7, "Ta": 22.42, "Ti": 3.64}, "method": "The learned potential PET-MAD-S 1.6 cooled 6 melts of about 99 atoms (starting temperature 4000 to 4400 K) at 88 to 98 K/ps, with its pressure corrected to DFT's, to 45% of their starting temperature, and then to 300 K in a few ps. r²SCAN+rVV10 then relaxed each glass's atoms and volume at 0 K. Springs kept the hot anions from pairing. So fast a quench leaves more disorder than a real glass has, and the composition may really crystallise or unmix. VASP then calculated the cells in r²SCAN+rVV10 at one k-point, without spin. A cell counts as relaxed if no force is over 0.15 eV/Å. A learned potential proposes how the ions follow a strain or a field, and directions in which it slides are pinned. That can leave one cell's modulus a fifth too high. The moduli are Voigt's averages, an upper bound. Neighbours are counted within 1.32 times the cation's usual distance to its three nearest anions, and their means are over the cations. The mean bond length averages each kind of bond's median. The formation energy is from the elements' crystals and molecules, whose runs had their own cutoff and k-meshes, with no correction. The electrons' responses are plain r²SCAN's. The spectrum is of independent electrons on a finer mesh, with the empty bands raised by HSE06's shift. Tauc's line is fitted where α is 30,000 to 200,000 per cm, and no gap is given where it ends well below the cells' lowest transitions. The index is at 633 nm, from ε∞ in a finite field, with that spectrum's dispersion.", "check_against_measurements": {"summary": "Against measurements on dense films and bulk glasses of oxides and oxynitrides, this method's mean error, and its root-mean-square error in a change, were: density 1% low and 5% (45 cases); Young's modulus 18% low and 21% (29 cases); index 1% high and 3% (34 cases); dielectric constant κ 3% low and 37% (76 cases); Tauc gap 13% low and 23% (31 cases, and 1 with no value). Over amorphous materials of all sorts, they were 1% high and 2% for 50 bond lengths, and 1% high and 13% for 53 coordination numbers. No formation energy or thermal conductivity was compared.", "properties": {"density": {"bar": "met", "least_change_taken_as_resolved": "12%"}, "Young's modulus": {"bar": "missed, with an error in a change of 21% (23% among films), against a bar of 11% and 64% for predicting no change", "least_change_taken_as_resolved": "26%"}, "refractive index": {"bar": "missed, with an error in a change of 4.1% among films, against a bar of 3.5% and 19% for predicting no change", "least_change_taken_as_resolved": "7%"}, "dielectric constant κ": {"bar": "missed, with an error in a change of 37% (45% among films), against a bar of 15% and 90% for predicting no change", "least_change_taken_as_resolved": "57%"}, "Tauc gap": {"bar": "missed, with an error in a change of 23%, against a bar of 9% and 39% for predicting no change", "least_change_taken_as_resolved": "26%"}, "mean bond length": {"bar": "missed, with an error in a change of 2.7% among films, against a bar of 2% and 22% for predicting no change", "least_change_taken_as_resolved": "4%"}, "mean coordination number": {"bar": "missed, with an error in a change of 13% (15% among films), against a bar of 10% and 69% for predicting no change", "least_change_taken_as_resolved": "17%"}}}, "density_g_per_cm3": {"mean": 7.468, "standard_error": 0.136, "cells": 6}, "youngs_modulus_gpa": {"mean": 94.347, "standard_error": 9.178, "cells": 6}, "refractive_index": {"mean": 2.172, "standard_error": 0.026, "cells": 4}, "static_dielectric_constant": {"mean": 21.607, "standard_error": 1.64, "cells": 4}, "tauc_gap_ev": {"mean": 4.343, "standard_error": 0.03, "cells": 4}, "mean_coordination": {"mean": 5.75, "standard_error": 0.095, "cells": 6}, "mean_bond_length_angstrom": {"mean": 2.018, "standard_error": 0.01, "cells": 6}, "formation_energy_ev_per_atom": {"mean": -2.896, "standard_error": 0.007, "cells": 6}, "reuss_lower_bound_on_youngs_modulus_gpa": 86.574, "neighbours": {"Bi": {"O": {"number": 5.92, "median_distance_angstrom": 2.34}}, "O": {"Bi": {"number": 0.357, "median_distance_angstrom": 2.34}, "Ta": {"number": 1.865, "median_distance_angstrom": 1.972}, "Ti": {"number": 0.278, "median_distance_angstrom": 1.911}}, "Ta": {"O": {"number": 5.805, "median_distance_angstrom": 1.972}}, "Ti": {"O": {"number": 5.227, "median_distance_angstrom": 1.911}}}, "spectrum": {"note": "Near and below the gap it includes the defect states that so fast a quench leaves.", "photon_energy_ev": [3.3, 3.8, 4.3, 4.8, 5.3, 5.8, 6.3, 6.8, 7.3], "epsilon_2": [0.0, 0.0, 0.036, 0.528, 2.086, 4.1, 5.516, 6.123, 5.997]}, "notes_on_the_results": {"remarks": ["HSE06's highest filled and lowest empty levels at Γ, which may be a defect's, lie 4.27, 4.04, 4.11, 4.52 eV apart in the cells. It puts the six levels on each side of the gap 1.08 eV further apart, on average, than r²SCAN does.", "Tauc's line is fitted to the cells' mean r²SCAN spectrum of independent electrons, raised by that much, where α is 30,000 to 200,000 cm⁻¹. α first reaches 10,000 cm⁻¹ at 4.50 eV and 100,000 cm⁻¹ at 5.05 eV.", "The cells' own indices are 2.226, 2.190, 2.172, 2.100, and those cells' mean density is 7.399 g/cm³."]}, "run_times": ["melt and quench on the learned potential PET-MAD-S 1.6 (with VASP's single points, to correct its pressure), 6 runs (96 to 102 atoms): 7,610 to 13,563 s each on 4 vCPUs (AMD EPYC).", "r²SCAN+rVV10 relaxation in VASP, 6 runs (96 to 102 atoms): 1,304 to 4,322 s each on 16 vCPUs (AMD EPYC).", "r²SCAN response to a field in VASP, 4 runs (99 to 102 atoms): 1,318 to 4,580 s each on 16 vCPUs (AMD EPYC, Intel Xeon).", "r²SCAN response to a field in VASP (again, by damped steps, as the Born charges had missed their sum rule), 3 runs (99 atoms): 2,343 to 7,143 s each on 16 vCPUs (AMD EPYC, Intel Xeon).", "r²SCAN+rVV10 force constants in VASP, 4 runs (99 to 102 atoms): 626 to 1,201 s each on 16 vCPUs (AMD EPYC).", "r²SCAN+rVV10 elastic constants in VASP, 6 runs (96 to 102 atoms): 932 to 1,418 s each on 16 vCPUs (AMD EPYC, Intel Xeon).", "HSE06 levels in VASP, 4 runs (99 to 102 atoms): 244 to 375 s each on 16 vCPUs (AMD EPYC).", "r²SCAN optical spectrum in VASP, 4 runs (99 to 102 atoms): 758 to 1,109 s each on 16 vCPUs (AMD EPYC)."]}